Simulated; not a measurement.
{"formula": "LiAl2(OH)6Cl", "space_group": "P6_3/mcm", "property": "phonon spectrum", "method": {"name": "harmonic phonons by finite displacements in r²SCAN+rVV10", "program": "The DFT code for the forces and phonopy 4.13 for the interpolation, with our own scripts for the force constants and sums", "known_error": "In our tests of r²SCAN on insulators without moments, the highest optical frequency at Γ, without any longitudinal shift, was typically 1.3% from the measured one (91 crystals) and the entropy at 298 K 1.2% (62), with nine in ten within about 6 and 4%, but one soft polar mode was 30% too low."}, "notes": ["The force constants are from frozen waves at 4 distinct wavevectors, on a superlattice that is at least 10 Å across.", "The LO–TO splitting is from Born charges and ε∞ found by perturbation theory with r²SCAN.", "The sums over the modes are given whether or not the crystal survives to each temperature, and leave out anharmonicity and thermal expansion.", "An instability between the calculated wavevectors could be missed, as could a weak one to a uniform strain.", "The Debye temperature is that of a Debye spectrum with the same mean frequency, and can lie far from the usual one, which rests on the sound waves.", "The dispersion's lines are in the reciprocal axes of the conventional cell, and run from Γ up to the wave that doubles the primitive cell. A point with * is interpolated, which is least sure for the lowest branches, and can make a real mode imaginary. At ζ = 0 the longitudinal modes have their shift for that direction. Only the lowest and the highest modes are listed, and … stands for the rest.", "The remaining notes are on the crystal's structure and ground state.", "The gap in r²SCAN+rVV10 is typically 20 to 30% too narrow, by our tests."], "caution": "Some of these results are doubtful; see the notes after them.", "structure": {"cell": {"a": 5.077, "c": 14.2}, "sites": [["Li", "2b", 0, 0, 0], ["Al", "4d", "1/3", "2/3", 0], ["O", "12k", 0.3656, 0, 0.0684], ["H", "12k", 0.3119, 0, 0.1338], ["Cl", "2a", 0, 0, 0.25]], "relaxed_in": "r²SCAN+rVV10", "starting_structure": "a calculated one from the Materials Project"}, "values": {"has_imaginary_modes": false, "highest_frequency_cm-1": 3715, "optical_frequencies_at_gamma_cm-1": [35, 35, 81, 81, 87, 87, 92, 179, 196, 224, 234, 259, 259, 259, 259, 265, 266, 296, 298, 354, 354, 355, 355, 355, 355, 395, 395, 395, 395, 417, 417, 417, 417, 462, 462, 463, 463, 470, 470, 471, 471, 537, 537, 546, 546, 547, 547, 547, 547, 548, 548, 569, 569, 569, 569, 572, 573, 611, 615, 644, 644, 644, 644, 661, 678, 723, 730, 740, 792, 928, 928, 932, 932, 944, 944, 948, 948, 955, 961, 964, 969, 3630, 3630, 3633, 3633, 3634, 3634, 3636, 3636, 3642, 3708, 3711, 3715], "frequencies_at_zone_boundary_cm-1": {"A": [24, 24, 24, 24, 62, 62, 85, 85, 85, 85, 203, 203, 230, 230, 259, 259, 259, 259, 266, 266, 302, 302, 354, 354, 355, 355, 355, 355, 395, 395, 395, 395, 417, 417, 417, 417, 463, 463, 463, 463, 471, 471, 471, 471, 537, 537, 546, 546, 546, 546, 548, 548, 548, 548, 569, 569, 569, 569, 572, 572, 613, 613, 644, 644, 644, 644, 670, 670, 733, 733, 791, 791, 930, 930, 930, 930, 946, 946, 946, 946, 957, 957, 967, 967, 3631, 3631, 3631, 3631, 3635, 3635, 3635, 3635, 3709, 3709, 3714, 3714], "M": [66, 82, 83, 97, 121, 123, 132, 145, 159, 164, 170, 176, 227, 234, 267, 267, 273, 275, 281, 281, 291, 292, 302, 302, 318, 318, 328, 328, 373, 374, 386, 388, 412, 422, 444, 444, 444, 444, 466, 467, 493, 497, 498, 500, 528, 529, 553, 554, 556, 558, 558, 560, 563, 565, 601, 601, 602, 603, 603, 607, 620, 630, 633, 634, 641, 660, 666, 668, 678, 682, 763, 783, 892, 893, 904, 905, 971, 979, 980, 983, 989, 995, 997, 1011, 3630, 3634, 3634, 3635, 3638, 3638, 3640, 3640, 3646, 3647, 3690, 3692], "L": [81, 81, 82, 82, 129, 129, 131, 131, 167, 167, 170, 170, 230, 230, 267, 267, 274, 274, 281, 281, 291, 291, 302, 302, 318, 318, 328, 328, 374, 374, 388, 388, 417, 417, 444, 444, 444, 444, 467, 467, 495, 495, 499, 499, 529, 529, 555, 555, 557, 557, 558, 558, 564, 564, 602, 602, 602, 602, 604, 604, 624, 624, 639, 639, 646, 646, 667, 667, 680, 680, 775, 775, 892, 892, 904, 904, 973, 973, 986, 986, 987, 987, 1006, 1006, 3632, 3632, 3635, 3635, 3639, 3639, 3639, 3639, 3646, 3646, 3691, 3691]}, "dispersion_cm-1": {"(ζ, 0, 0)": {"ζ = 0": [0, 0, 0, 35, 35, 81, 81, 87, 92, 100, 179, 196, 224, 234, 259, 259, 259, 259, 265, 266, 296, "…", 3642, 3648, 3708, 3711, 3715], "ζ = 1/4*": [43, 63, 73, 82, 92, 99, 105, 111, 159, 171, 172, 179, 207, 216, 239, "…", 3641, 3648, 3676, 3699, 3701], "ζ = 1/2": [66, 82, 83, 97, 121, 123, 132, 145, 159, 164, 170, 176, 227, 234, 267, "…", 3640, 3646, 3647, 3690, 3692]}, "(ζ, ζ, 0)": {"ζ = 0": [0, 0, 0, 35, 35, 81, 81, 87, 92, 100, 179, 196, 224, 234, 259, 259, 259, 259, 265, 266, 296, "…", 3642, 3648, 3708, 3711, 3715], "ζ = 1/3*": [76, 76, 92, 92, 140, 159, 159, 161, 164, 164, 182, 190, 227, 227, 229, 229, 229, 232, 287, 287, 288, 288, 292, "…", 3638, 3638, 3640, 3640, 3642, 3642, 3689, 3691], "ζ = 1/2": [66, 82, 83, 97, 121, 123, 132, 145, 159, 164, 170, 176, 227, 234, 267, "…", 3640, 3646, 3647, 3690, 3692]}, "(0, 0, ζ)": {"ζ = 0": [0, 0, 0, 35, 35, 81, 81, 87, 87, 92, 196, 208, 226, 234, 259, 259, 259, 259, 265, 266, 298, 305, "…", 3636, 3636, 3708, 3711, 3713, 3715], "ζ = 1/4*": [13, 13, 32, 32, 33, 82, 82, 84, 87, 87, 198, 207, 227, 233, 259, 259, 259, 259, 265, 266, 299, "…", 3636, 3636, 3708, 3710, 3713, 3715], "ζ = 1/2": [24, 24, 24, 24, 62, 62, 85, 85, 85, 85, 203, 203, 230, 230, 259, 259, 259, 259, 266, 266, 302, 302, 354, 354, 355, 355, 355, 355, 395, 395, 395, 395, 417, 417, 417, 417, 463, 463, 463, 463, 471, 471, 471, 471, 537, 537, "…", 967, 967, 3631, 3631, 3631, 3631, 3635, 3635, 3635, 3635, 3709, 3709, 3714, 3714]}}, "density_of_states": {"bin_width_cm-1": 200, "percent_of_modes": [12, 20, 28, 15, 12, 1, 0, 0, 0, 0, 0, 0, 0, 0, 0, 0, 0, 0, 12]}, "mean_frequency_cm-1": 891, "mean_frequency_by_element_cm-1": {"Li": 377, "Al": 438, "O": 499, "H": 1649, "Cl": 116}, "debye_temperature_of_the_mean_frequency_K": 1709, "widest_gap_cm-1": 2618, "branch_groups": [{"branches": 72, "range_cm-1": [0, 792], "kinetic_energy_percent": {"O": 47, "H": 20, "Al": 16}}, {"branches": 12, "range_cm-1": [885, 1011], "kinetic_energy_percent": {"H": 86, "O": 12}}, {"branches": 12, "range_cm-1": [3629, 3715], "kinetic_energy_percent": {"H": 94}}], "zero_point_energy_meV_per_atom": 165.7, "vibrational_free_energy_meV_per_atom": {"50 K": 166, "100 K": 165, "200 K": 160, "298 K": 150, "600 K": 94, "1000 K": -26}, "vibrational_entropy_J_per_K_mol_atoms": {"50 K": 0.7, "100 K": 2.5, "200 K": 7.1, "298 K": 11.8, "600 K": 23.5, "1000 K": 33.8}, "isochoric_heat_capacity_J_per_K_mol_atoms": {"50 K": 1.5, "100 K": 4.1, "200 K": 9.7, "298 K": 13.8, "600 K": 19.0, "1000 K": 21.2}, "isochoric_specific_heat_at_298_K_J_per_g_K": 1.11, "mean_on_site_force_constant_N_per_m": {"Li": 65, "Al": 371, "O": 460, "H": 272, "Cl": 37}, "rms_displacement_along_one_axis_at_298_K_Å": {"Li": 0.128, "Al": 0.087, "O": 0.097, "H": 0.167, "Cl": 0.156}, "rms_displacement_along_one_axis_at_0_K_Å": {"Li": 0.087, "Al": 0.047, "O": 0.057, "H": 0.139, "Cl": 0.07}, "rms_displacement_by_axis_at_298_K_Å": {"Li": {"c": 0.169, "perpendicular to c": 0.102}, "Al": {"c": 0.114, "perpendicular to c": 0.07}, "O": {"c": 0.115, "perpendicular to c": 0.086}, "H": {"c": 0.136, "perpendicular to c": 0.18}, "Cl": {"c": 0.114, "perpendicular to c": 0.173}}}, "ground_state": {"method": "r²SCAN+rVV10", "program": "dft", "energy_above_hull_meV_per_atom": 0, "magnetic_order": "none"}, "notes_on_the_results": {"notes": ["The optical frequencies at Γ are without the shift of the longitudinal modes, which takes none above the highest.", "The zone's boundary is listed only where a wave doubles the cell. The softest mode there has 52% of its kinetic energy on O, 30% on Al and 11% on Cl, and moves the atoms mostly perpendicular to c.", "The displacements are rough, since they rest on long waves that slide layers, chains or molecules past one another."]}, "run_times": {"this_property": ["r²SCAN+rVV10 single point (32 atoms, 72 k-points): 18 s on 4 vCPUs (AMD EPYC).", "r²SCAN+rVV10 single point, 49 runs: from 12 s (32 atoms, 72 k-points) to 35 s (64 atoms, 36 k-points) on 16 vCPUs, summing to 19 min.", "r²SCAN DFPT permittivity and Born charges with their ground state (32 atoms, 50 k-points, further k-points of its own for the field's response): 15 s on 16 vCPUs (AMD EPYC).", "phonopy, phonon spectrum and thermal properties from given force constants (32 atoms): 16 s on 4 vCPUs (Intel Xeon).", "phonopy, phonon density of states from given force constants (32 atoms): 6 s on 4 vCPUs (Intel Xeon).", "phonopy, phonon dispersion from given force constants (32 atoms): 2 s on 4 vCPUs (Intel Xeon).", "Together these used 5.1 vCPU-hours."]}}